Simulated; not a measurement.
{"formula": "CrN", "space_group": "Pmmn", "property": "band gap", "method": {"name": "HSE06, without phonons or spin–orbit coupling", "program": "dft", "known_error": "In our tests HSE06 left no gap in two magnets that are measured to have one of about 1 eV or more."}, "notes": ["The calculation keeps the crystal's symmetry, so it could miss a gap that needs orbitals or charges to order, or atoms to pair.", "The remaining notes are on the crystal's structure and ground state.", "r²SCAN can give a metal moments that are too large, or that the real one lacks, and can choose the wrong order."], "structure": {"origin_choice": 2, "cell": {"a": 3.1, "b": 9.726, "c": 4.464}, "sites": [["Cr", "2a", 0.25, 0.25, 0.0903], ["Cr", "4e", 0.25, 0.6046, 0.4447], ["N", "2b", 0.25, 0.75, 0.1645], ["N", "4e", 0.25, 0.0868, 0.3168]], "relaxed_in": "r²SCAN", "starting_structure": "a calculated one from the Alexandria database"}, "values": {"band_gap_eV": 0.0}, "ground_state": {"method": "r²SCAN", "program": "dft", "energy_above_hull_meV_per_atom": 284, "band_gap_eV": 0.0, "magnetic_order": "antiferromagnetic"}, "notes_on_the_results": {"notes": ["The remaining notes are on the crystal's structure and ground state.", "The crystal lies 284 meV per atom above another structure of this formula, a measured one (COD 9016422) in space group Fm-3m."]}, "run_times": {"this_property": ["HSE06 single point with band energies (12 atoms, 120 k-points, bands at 11 k-points, spin-polarised): 43 s on 16 vCPUs (AMD EPYC).", "PBEsol+U single point, 6 runs (12 atoms, 30 k-points, spin-polarised): 8 to 14 s each on 4 vCPUs (AMD EPYC), summing to 64 s.", "PBEsol+U search for the lowest filling of the orbitals (12 atoms, 30 k-points, spin-polarised, light settings): 21 s on 4 vCPUs (AMD EPYC).", "HSE06 single point (12 atoms, 120 k-points, spin-polarised): 49 s on 16 vCPUs (AMD EPYC).", "Together these used 30 vCPU-minutes."]}}